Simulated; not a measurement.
{"formula": "MgZn3S4", "space_group": "I-42m", "property": "surface energy and band edges", "of": {"face": "(1 1 0)", "terminations": ["Zn2S2, with MgZnS2 at 1.93 Å beneath it as cut", "MgZnS2, with Zn2S2 at 1.93 Å beneath it as cut"]}, "method": {"name": "r²SCAN on a slab, with HSE06 for the band edges that are marked so", "program": "dft", "known_error": "In our tests on ten faces, ionisation energies were on average 0.4 eV off in HSE06 and 0.8 in r²SCAN, and up to 1.1 and 1.7 too low (MgO), and seven faces' affinities 0.3 and 0.4 eV off on average, and up to 0.9 and 1.2; the surface energy is untested."}, "notes": ["The cut breaks 7.1 Zn–S (2.34 Å) and 2.4 Mg–S (2.43 Å) bonds per nm², for the two new faces together.", "The slab's two sides differ, so its energy and stress are their means, and any pair of numbers is in the order of the terminations.", "The slab is bare and stoichiometric. A learned potential (PET-OMat) chose its cut and starting positions, from which r²SCAN relaxed it, with its middle held. A reconstruction may have been missed.", "The remaining notes are on the crystal's structure and ground state.", "The gap in r²SCAN is typically 20 to 30% too narrow, by our tests."], "values": {"mean_surface_energy_J_per_m2": 0.58, "ionisation_energy_eV": [6.64, 6.25], "electron_affinity_eV": [3.65, 3.25], "ionisation_energy_hse06_eV": [7.07, 6.7], "electron_affinity_hse06_eV": [3.45, 3.08], "mean_tensile_surface_stress_averaged_over_directions_N_per_m": 0.2, "outer_atoms_move_out_from_slab_middle_A": [{"S": 0.13, "Zn": -0.43}, {"Mg": -0.33, "Zn": -0.43, "S": 0.11}]}, "structure": {"cell": {"a": 5.459, "c": 10.907}, "sites": [["Mg", "2a", 0, 0, 0], ["Zn", "2b", 0, 0, 0.5], ["Zn", "4d", 0, 0.5, 0.25], ["S", "8i", 0.2423, 0.2423, 0.3718]], "relaxed_in": "r²SCAN", "starting_structure": "a calculated one from the Alexandria database", "slab": {"atoms": 40, "thickness_A": 19.3, "surface_cell": {"a": 6.68, "b": 6.68, "gamma": 109.4}}}, "ground_state": {"method": "r²SCAN", "program": "dft", "energy_above_hull_meV_per_atom": 17, "magnetic_order": "none"}, "run_times": {"this_property": ["The learned potential PET-OMat, first guess at the structure, which DFT may not use (8 atoms): 9 s on 4 vCPUs (AMD EPYC).", "The learned potential PET-OMat, screening and relaxations of candidate slabs, 3 runs (at most 128 atoms): from 28 s (1 face) to 4.5 min (13 faces) on 16 vCPUs, summing to 5.6 min.", "r²SCAN relaxation in a fixed cell, 6 runs (cell with vacuum): from 12 s (24 atoms, 9 k-points, 4 steps) to 44 s (72 atoms, 6 k-points, 6 steps) on 16 vCPUs (AMD EPYC), summing to 2.1 min.", "r²SCAN single point, 4 runs (cell with vacuum): from 12 s (40 atoms, 9 k-points) to 37 s (72 atoms, 8 k-points) on 16 vCPUs (AMD EPYC), summing to 87 s.", "r²SCAN single point, 9 runs: from 7 s (8 atoms, 63 k-points) to 40 s (32 atoms, 16 k-points, cell with vacuum) on 4 vCPUs (AMD EPYC), summing to 2.9 min.", "r²SCAN single point with band energies, 3 runs (cell with vacuum): from 27 s (40 atoms, 9 k-points, bands at 13 k-points) to 1.7 min (72 atoms, 8 k-points, bands at 18 k-points) on 16 vCPUs (AMD EPYC), summing to 2.7 min.", "r²SCAN single point with band energies (8 atoms, 75 k-points, bands at 1 k-point): 5 s on 4 vCPUs (AMD EPYC).", "HSE06 single point (8 atoms, 75 k-points): 9 s on 16 vCPUs (AMD EPYC).", "HSE06 single point, 3 runs (cell with vacuum): from 24 s (24 atoms, 4 k-points) to 75 s (48 atoms, 3 k-points) on 16 vCPUs (AMD EPYC), summing to 2.1 min.", "Together these used 3.9 vCPU-hours.", "These runs were for 3 cuts of its faces together."]}}